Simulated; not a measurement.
{"formula": "YBiO4", "space_group": "P2_1/c", "property": "band gap under pressure", "method": {"name": "r²SCAN, from cells of slightly less and more volume with the shape and atoms relaxed, at 0 K", "program": "dft", "known_error": "In our tests of r²SCAN on nine mostly stiff crystals without moments, the gap's dE/d ln V was on average 1.0 eV from the measured one and its dE/dP 7 meV per GPa, though a soft crystal's error per GPa can be many times that."}, "notes": ["The slopes leave out spin–orbit coupling, which can change them.", "The remaining notes are on the crystal's structure and ground state.", "The gap in r²SCAN is typically 20 to 30% too narrow, by our tests."], "values": {"gap_slope_with_pressure_meV_per_GPa": 21.9, "gap_slope_with_log_volume_eV": -2.67, "least_direct_gap_slope_with_log_volume_eV": -2.07, "hydrostatic_bulk_modulus_GPa": 122}, "structure": {"cell": {"a": 7.716, "b": 5.446, "c": 7.712, "beta": 96.36}, "sites": [["Y", "4e", 0.1343, 0.2315, 0.3858], ["Bi", "4e", 0.3389, 0.7275, 0.1795], ["O", "4e", 0.1085, 0.5074, 0.1663], ["O", "4e", 0.1623, 0.0037, 0.112], ["O", "4e", 0.3296, 0.5941, 0.9249], ["O", "4e", 0.419, 0.0986, 0.8215]], "relaxed_in": "r²SCAN", "starting_structure": "a calculated one from the Alexandria database"}, "ground_state": {"method": "r²SCAN", "program": "dft", "energy_above_hull_meV_per_atom": 0, "band_gap_eV": 1.39, "band_gap_with_spin_orbit_eV": 1.41, "magnetic_order": "none"}, "notes_on_the_results": {"notes": ["With 2% less and more volume (steps of 0.02 in ln V), and the shape and atoms relaxed, the pressure changes by +2.58 and −2.28 GPa, which is a bulk modulus of 122 GPa. Each 1% of volume changes a by 0.45%, b by 0.27% and c by 0.32%, and the angles too.", "The r²SCAN gap changes by +54 meV when squeezed and by −52 meV when stretched, so dE/d ln V is −2.67 eV and dE/dP is 21.9 meV per GPa.", "The least direct gap changes by +44 meV when squeezed and by −39 meV when stretched, so its dE/d ln V is −2.07 eV and its dE/dP is 17.1 meV per GPa."]}, "run_times": {"this_property": ["r²SCAN relaxation in a fixed cell, 7 runs (24 atoms, 120 k-points): from 21 s (5 steps) to 45 s (4 steps) on 16 vCPUs, summing to 3.7 min.", "r²SCAN single point with band energies, 3 runs (24 atoms, 32 k-points, bands at 58 k-points): 12 to 13 s each on 16 vCPUs (AMD EPYC), summing to 37 s.", "Together these used 69 vCPU-minutes."]}}